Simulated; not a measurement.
{"formula": "Ag2WO4", "space_group": "Fd-3m", "property": "an insulator's optical gap, which is its quasiparticle gap less the exciton's binding", "method": {"name": "G₀W₀ with the Bethe–Salpeter equation, starting from the crystal as relaxed in r²SCAN", "program": "dft", "as_run": ["Optical gap by G₀W₀ and the Bethe–Salpeter equation, in the DFT code, from r²SCAN's states on its structure from r²SCAN. Spin–orbit coupling, phonons and the ions' screening are left out."], "by_quantity": ["optical gap: G₀W₀ and the Bethe–Salpeter equation, for the lowest exciton, which may be dark or indirect"], "in_general": "The lowest singlet exciton's binding energy is taken off G₀W₀'s gap from r²SCAN. Spin–orbit coupling, phonons and the ions' screening are left out. The result missed 45 measured optical gaps above 3 eV by 0.4 eV on average, against HSE06's 0.8. It averaged 0.3 eV too low above 5 eV. Those tests extrapolated the basis, where this calculation takes the DFT code's correction for it, and their errors needn't hold where compact d or f levels form a band edge. The DFT code calculates the quasiparticle levels and solves the equation. Our own scripts extrapolate both in k-points, apply the DFT code's correction for the incomplete basis, subtract the binding from the gap, and use the Wannier–Mott formula for an exciton that is too wide.", "caveats": ["No parameter was fitted to measurement, but r²SCAN is G₀W₀'s usual start here because it came nearest to measured gaps in tests, which may have included this crystal."]}, "notes": ["Optical gap by G₀W₀ and the Bethe–Salpeter equation, in the DFT code, from r²SCAN's states on its structure from r²SCAN. Spin–orbit coupling, phonons and the ions' screening are left out."], "caution": "Some of these results are doubtful; see the notes after them.", "structure": {"origin_choice": 2, "cell": {"a": 9.345}, "sites": [["Ag", "16c", 0, 0, 0], ["W", "8b", 0.375, 0.375, 0.375], ["O", "32e", 0.2646, 0.2646, 0.2646]], "relaxed_in": "r²SCAN", "starting_structure": "a calculated one from the Open Quantum Materials Database"}, "values": {"optical_gap_by_G₀W₀_and_the_Bethe–Salpeter_equation_in_eV": 3.38, "energy_of_the_lowest_direct_exciton_by_G₀W₀_and_the_Bethe–Salpeter_equation_in_eV": 3.38, "excess_of_the_least_direct_gap_over_the_band_gap_by_G₀W₀_before_the_exciton_in_eV": 0, "binding_energy_of_the_exciton_that_the_optical_gap_counts_in_eV": 0.47, "band_gap_by_G₀W₀_before_the_exciton_in_eV": 3.85, "is_found_to_have_a_dark_or_weak_lowest_exciton_with_no_bright_line_within_0.4_eV_(counted_as_no_if_its_brightness_isn't_calculated)": true}, "notes_on_the_results": {"notes": ["Band gap by G₀W₀: 3.85 eV, direct, at Γ.", "On r²SCAN's bands, all moved by one shift, the equation binds the lowest singlet exciton by 0.49 eV below the least direct gap, with an electronic permittivity of 4.08 in the random-phase approximation, after numerical corrections to the 0.47 and 0.43 eV that meshes of 64 and 216 k-points give. On G₀W₀'s own levels, by a run on a coarse mesh, that becomes 0.47 eV.", "The lowest singlet (3 states alike) is dark, with an oscillator strength under 0.0001 per nm³. It sets the optical gap all the same, since it can still absorb a little, by itself or with a phonon. No bright line lies below the direct gap.", "Optical gap: 3.38 eV, with a numerical error of about 0.31 eV. That error's share from the basis isn't measured for this crystal, but is taken as 40% of G₀W₀'s correction for it, and at least 0.25 eV.", "The compact d levels of Ag converge very slowly with the basis in GW, so where they form a band edge, the gap rests on the DFT code's correction for that basis, and may be off by a few tenths of an eV. Spin–orbit coupling narrows r²SCAN's gap by 0.08 eV, which isn't included."], "on_the_method": {"caveats": ["The compact d levels of Ag converge very slowly with the basis in GW, so where they form a band edge, the gap rests on the DFT code's correction for that basis, and may be off by a few tenths of an eV."], "uncertainty_of_the_calculation": {"optical gap": "0.31 eV"}}}, "run_times": {"this_calculation": ["G₀W₀@r²SCAN quasiparticle energies with their ground state, 2 runs (14 atoms, 539 bands, 100 eV screening cutoff): 19 s (16 k-points) and 32 s (3×3×3 k-mesh) on 4 vCPUs (AMD EPYC).", "G₀W₀@r²SCAN quasiparticle energies without the basis correction, with their ground state (14 atoms, 3×3×3 k-mesh, 539 bands, 100 eV screening cutoff): 27 s on 4 vCPUs (Intel Xeon).", "G₀W₀@r²SCAN quasiparticle energies with the basis correction, with their ground state (14 atoms, 3×3×3 k-mesh, 378 bands, 101 eV screening cutoff): 25 s on 4 vCPUs (Intel Xeon).", "r²SCAN single point with band energies, 3 runs (14 atoms): from 8 s (6×6×6 k-mesh, bands at 8 k-points) to 28 s (6×6×6 k-mesh, bands at 53 k-points) on 4 vCPUs (AMD EPYC), summing to 45 s.", "r²SCAN DFPT permittivity and Born charges with their ground state (14 atoms, 5×5×5 k-mesh): 17 s on 16 vCPUs (AMD EPYC).", "BSE@r²SCAN singlet and triplet excitons with their ground state and RPA screening, 5 runs (14 atoms): from 9 s (3×3×3 k-mesh, 17 valence and 3 conduction bands, 164 empty bands in the screening, 50 eV screening cutoff) to 2.1 min (6×6×6 k-mesh, 17 valence and 3 conduction bands, 164 empty bands in the screening, 50 eV screening cutoff) on 16 vCPUs (Intel Xeon), summing to 4.2 min.", "BSE@G₀W₀@r²SCAN singlet exciton with its quasiparticle energies and ground state (14 atoms, 4×4×4 k-mesh, 17 valence and 3 conduction bands, 463 empty bands in the screening, 100 eV screening cutoff): 8.0 min on 16 vCPUs (Intel Xeon).", "r²SCAN+SOC single point with band energies (14 atoms, 4×4×4 k-mesh, with a search for the band edges over many further k-points): 7 s on 16 vCPUs (AMD EPYC).", "Together these used 3.5 vCPU-hours."]}}